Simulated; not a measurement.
{"material": "Si₀.₂₈₁₂₅Ge₀.₇₁₈₇₅/Si₀.₈₇₅Sn₀.₁₂₅ on Si₀.₂₅Ge₀.₇₅(001)", "family": "junctions of silicon, germanium and tin", "design": {"substrate": "Si0.25Ge0.75", "face": "001", "first": "Si0.28125Ge0.71875", "second": "Si0.875Sn0.125"}, "junction": "Si₀.₂₈₁₂₅Ge₀.₇₁₈₇₅/Si₀.₈₇₅Sn₀.₁₂₅ on Si₀.₂₅Ge₀.₇₅(001)", "substrate": "Si0.25Ge0.75", "face": "001", "method": "VASP. Each layer is strained to the substrate's lattice and relaxed in r²SCAN+rVV10. Its band edges are HSE06's, plus the shift that spin–orbit coupling gives the valence edge in r²SCAN. A superlattice of the two, relaxed in r²SCAN, lines them up. An alloy's conduction edge is the centre of its lowest unfolded valley. Its valence edge comes from the centre of its cell's three top levels, split again by the standard three-band formula, with its parents' calculated splitting under this strain and the cell's own strength of spin–orbit coupling.", "check_against_measurements": {"summary": "Against 19 measured junctions on (001), the barrier for holes missed by 0.10 eV on average, which passed narrowly. Most were measured by only one laboratory each, 17 have pure silicon as one side, and only three differ in tin, by up to 10%. The four barriers for electrons all join silicon to alloys with at most 35% germanium, so those in germanium-rich or tin alloys are unchecked, as are junctions of germanium with its tin alloys, the (110) face and the gaps.", "properties": {"barrier for holes": {"bar": "met", "least_change_taken_as_resolved": "0.2 eV"}, "barrier for electrons": {"bar": "missed, with only four measured junctions against the six needed, though those were 0.05 eV off on average", "least_change_taken_as_resolved": "0.2 eV"}}}, "limits": "The atoms are at rest and the interfaces abrupt. Each layer is taken as coherent and uniform, whether or not it could be grown so. This method's gaps are mostly too small, by up to about 0.3 eV in cubic III–V compounds, 0.5 in cubic II–VI ones and 0.9 in ZnO, so it can close a narrow gap that is really open. Against the centre of the top levels in cells of 256 atoms, in r²SCAN without spin–orbit coupling, an alloy's valence edge was mostly within 0.04 eV, but up to 0.12 too low in alloys of very unlike anions, whose highest, partly localised level lay up to 0.18 above it. The small cell also mixes the valleys, so the conduction edge can lie 0.3 eV above the cell's lowest level, and is then uncertain by about 0.1.", "definition": "A barrier is the step in energy that a carrier meets in passing from the first layer into the second, as the mean of the superlattice's two interfaces. For electrons it is the second layer's conduction edge less the first's, and for holes the first layer's valence edge less the second's.", "barriers_eV": {"HSE06": {"electrons": -0.38, "holes": 0.211}, "HSE06 with spin–orbit coupling": {"electrons": -0.38, "holes": 0.231}}, "alignment_as_calculated": "of type II, with electrons in the second layer and holes in the first, whose edges lie 0.54 eV apart", "first_layer": {"material": "Si0.28125Ge0.71875", "cell": "one special quasirandom structure of 32 atoms", "unstrained_a_by_Vegards_law_A": 5.589, "mean_strain_in_plane_percent": 0.13, "strain_along_growth_axis_percent": -0.29, "mean_tensile_stress_in_plane_GPa": 0.4, "mean_bond_lengths_A": {"Ge–Ge": 2.442, "Si–Ge": 2.402, "Si–Si": 2.368}, "band_gap_eV": {"HSE06": 0.987, "HSE06 with spin–orbit coupling": 0.917}, "HSE06_valleys_above_conduction_edge_eV": {"Δ": [0.07, 0.06, 0.0], "X": [0.2, 0.16, 0.09], "L": [0.17, 0.17, 0.14, 0.16], "Γ": [0.79]}, "splitting_of_top_two_valence_bands_from_its_parents_under_this_strain_eV": 0.011, "small_cells_own_highest_level_above_the_valence_edge_eV": 0.002, "structure_before_relaxing": {"cell_A": [[7.914, 0.0, 0.0], [0.0, 7.914, 0.0], [0.0, 0.0, 11.165]], "symbols": ["Si", "Si", "Si", "Ge", "Ge", "Si", "Ge", "Ge", "Ge", "Ge", "Ge", "Si", "Ge", "Ge", "Ge", "Si", "Ge", "Si", "Ge", "Ge", "Ge", "Ge", "Ge", "Ge", "Si", "Ge", "Ge", "Ge", "Ge", "Ge", "Ge", "Si"], "positions_A": [[0.0, 0.0, 0.698], [1.978, 0.0, 2.093], [1.978, 1.978, 3.489], [0.0, 1.978, 4.885], [0.0, 0.0, 6.28], [1.978, 0.0, 7.676], [1.978, 1.978, 9.071], [0.0, 1.978, 10.467], [0.0, 3.957, 0.698], [1.978, 3.957, 2.093], [1.978, 5.935, 3.489], [0.0, 5.935, 4.885], [0.0, 3.957, 6.28], [1.978, 3.957, 7.676], [1.978, 5.935, 9.071], [0.0, 5.935, 10.467], [3.957, 0.0, 0.698], [5.935, 0.0, 2.093], [5.935, 1.978, 3.489], [3.957, 1.978, 4.885], [3.957, 0.0, 6.28], [5.935, 0.0, 7.676], [5.935, 1.978, 9.071], [3.957, 1.978, 10.467], [3.957, 3.957, 0.698], [5.935, 3.957, 2.093], [5.935, 5.935, 3.489], [3.957, 5.935, 4.885], [3.957, 3.957, 6.28], [5.935, 3.957, 7.676], [5.935, 5.935, 9.071], [3.957, 5.935, 10.467]]}, "structure_after_relaxing": {"cell_A": [[7.914, 0.0, 0.0], [0.0, 7.914, 0.0], [0.0, 0.0, 11.145]], "symbols": ["Si", "Si", "Si", "Ge", "Ge", "Si", "Ge", "Ge", "Ge", "Ge", "Ge", "Si", "Ge", "Ge", "Ge", "Si", "Ge", "Si", "Ge", "Ge", "Ge", "Ge", "Ge", "Ge", "Si", "Ge", "Ge", "Ge", "Ge", "Ge", "Ge", "Si"], "positions_A": [[0.004, -0.022, 0.724], [1.951, 0.013, 2.084], [1.977, 1.952, 3.439], [0.03, 1.969, 4.843], [0.031, -0.029, 6.27], [1.979, -0.013, 7.675], [1.974, 1.949, 9.043], [0.004, 1.942, 10.475], [0.009, 3.98, 0.674], [2.001, 3.941, 2.084], [1.952, 5.961, 3.471], [0.005, 5.942, 4.864], [0.004, 3.984, 6.234], [1.969, 3.97, 7.673], [1.979, 5.967, 9.096], [0.009, 5.971, 10.481], [3.953, -0.026, 0.73], [5.963, -0.01, 2.064], [5.936, 1.948, 3.443], [3.927, 1.96, 4.843], [3.927, -0.002, 6.293], [5.936, -0.009, 7.669], [5.94, 1.974, 9.066], [3.952, 1.995, 10.474], [3.948, 3.984, 0.682], [5.914, 3.97, 2.062], [5.963, 5.968, 3.478], [3.953, 5.952, 4.864], [3.952, 3.957, 6.257], [5.944, 3.966, 7.668], [5.935, 5.94, 9.119], [3.948, 5.923, 10.481]]}}, "second_layer": {"material": "Si0.875Sn0.125", "cell": "one special quasirandom structure of 32 atoms", "unstrained_a_by_Vegards_law_A": 5.569, "mean_strain_in_plane_percent": 0.48, "strain_along_growth_axis_percent": -0.49, "mean_tensile_stress_in_plane_GPa": 0.9, "mean_bond_lengths_A": {"Si–Si": 2.378, "Si–Sn": 2.54, "Sn–Sn": 2.696}, "band_gap_eV": {"HSE06": 0.817, "HSE06 with spin–orbit coupling": 0.768}, "HSE06_valleys_above_conduction_edge_eV": {"Δ": [0.15, 0.15, 0.0], "X": [0.2, 0.24, 0.06], "L": [0.84, 0.82, 0.84, 0.83], "Γ": [1.83]}, "splitting_of_top_two_valence_bands_from_its_parents_under_this_strain_eV": 0.044, "small_cells_own_highest_level_above_the_valence_edge_eV": 0.029, "structure_before_relaxing": {"cell_A": [[7.914, 0.0, 0.0], [0.0, 7.914, 0.0], [0.0, 0.0, 11.087]], "symbols": ["Si", "Si", "Si", "Si", "Si", "Si", "Si", "Si", "Si", "Si", "Si", "Si", "Si", "Si", "Si", "Si", "Si", "Si", "Si", "Sn", "Si", "Sn", "Si", "Sn", "Si", "Si", "Si", "Si", "Si", "Si", "Sn", "Si"], "positions_A": [[0.0, 0.0, 0.693], [1.978, 0.0, 2.079], [1.978, 1.978, 3.465], [0.0, 1.978, 4.851], [0.0, 0.0, 6.237], [1.978, 0.0, 7.623], [1.978, 1.978, 9.009], [0.0, 1.978, 10.395], [0.0, 3.957, 0.693], [1.978, 3.957, 2.079], [1.978, 5.935, 3.465], [0.0, 5.935, 4.851], [0.0, 3.957, 6.237], [1.978, 3.957, 7.623], [1.978, 5.935, 9.009], [0.0, 5.935, 10.395], [3.957, 0.0, 0.693], [5.935, 0.0, 2.079], [5.935, 1.978, 3.465], [3.957, 1.978, 4.851], [3.957, 0.0, 6.237], [5.935, 0.0, 7.623], [5.935, 1.978, 9.009], [3.957, 1.978, 10.395], [3.957, 3.957, 0.693], [5.935, 3.957, 2.079], [5.935, 5.935, 3.465], [3.957, 5.935, 4.851], [3.957, 3.957, 6.237], [5.935, 3.957, 7.623], [5.935, 5.935, 9.009], [3.957, 5.935, 10.395]]}, "structure_after_relaxing": {"cell_A": [[7.914, 0.0, 0.0], [0.0, 7.914, 0.0], [0.0, 0.0, 11.083]], "symbols": ["Si", "Si", "Si", "Si", "Si", "Si", "Si", "Si", "Si", "Si", "Si", "Si", "Si", "Si", "Si", "Si", "Si", "Si", "Si", "Sn", "Si", "Sn", "Si", "Sn", "Si", "Si", "Si", "Si", "Si", "Si", "Sn", "Si"], "positions_A": [[0.022, 0.002, 0.693], [1.942, -0.017, 2.106], [1.864, 1.993, 3.343], [0.04, 1.993, 4.788], [0.132, -0.009, 6.078], [1.927, -0.04, 7.615], [1.868, 1.977, 8.901], [0.03, 2.006, 10.402], [0.042, 3.968, 0.717], [1.943, 3.97, 2.105], [1.957, 5.911, 3.463], [0.021, 5.916, 4.814], [0.026, 3.964, 6.176], [1.944, 3.99, 7.622], [1.948, 5.931, 9.04], [0.132, 5.928, 10.516], [3.937, -0.086, 0.82], [5.974, -0.038, 2.079], [6.052, 1.975, 3.369], [3.924, 1.989, 4.799], [3.81, -0.115, 6.211], [5.968, 0.067, 7.519], [6.062, 2.105, 8.992], [3.943, 1.998, 10.405], [3.922, 4.049, 0.844], [5.975, 3.992, 2.082], [5.958, 5.934, 3.491], [3.934, 5.906, 4.829], [3.942, 4.047, 6.307], [5.979, 3.905, 7.522], [5.939, 5.834, 9.15], [3.809, 5.924, 10.531]]}}, "superlattice_before_relaxing": {"cell_A": [[7.914, 0.0, 0.0], [0.0, 7.914, 0.0], [0.0, 0.0, 33.342]], "symbols": ["Si", "Si", "Si", "Ge", "Ge", "Si", "Ge", "Ge", "Ge", "Ge", "Ge", "Si", "Ge", "Ge", "Ge", "Si", "Ge", "Si", "Ge", "Ge", "Ge", "Ge", "Ge", "Ge", "Si", "Ge", "Ge", "Ge", "Ge", "Ge", "Ge", "Si", "Si", "Si", "Si", "Ge", "Ge", "Ge", "Ge", "Si", "Ge", "Si", "Ge", "Ge", "Si", "Ge", "Ge", "Ge", "Si", "Si", "Si", "Si", "Si", "Si", "Si", "Si", "Si", "Si", "Si", "Si", "Si", "Si", "Si", "Si", "Si", "Si", "Si", "Sn", "Si", "Sn", "Si", "Sn", "Si", "Si", "Si", "Si", "Si", "Si", "Sn", "Si", "Si", "Si", "Si", "Si", "Si", "Si", "Si", "Si", "Si", "Si", "Si", "Sn", "Si", "Si", "Si", "Si"], "positions_A": [[0.004, 7.892, 0.724], [1.951, 0.013, 2.084], [1.977, 1.952, 3.439], [0.03, 1.969, 4.843], [0.031, 7.885, 6.27], [1.979, 7.901, 7.675], [1.974, 1.949, 9.043], [0.004, 1.942, 10.475], [0.009, 3.98, 0.674], [2.001, 3.941, 2.084], [1.952, 5.961, 3.471], [0.005, 5.942, 4.864], [0.004, 3.984, 6.234], [1.969, 3.97, 7.673], [1.979, 5.967, 9.096], [0.009, 5.971, 10.481], [3.953, 7.888, 0.73], [5.963, 7.903, 2.064], [5.936, 1.948, 3.443], [3.927, 1.96, 4.843], [3.927, 7.912, 6.293], [5.936, 7.904, 7.669], [5.94, 1.974, 9.066], [3.952, 1.995, 10.474], [3.948, 3.984, 0.682], [5.914, 3.97, 2.062], [5.963, 5.968, 3.478], [3.953, 5.952, 4.864], [3.952, 3.957, 6.257], [5.944, 3.966, 7.668], [5.935, 5.94, 9.119], [3.948, 5.923, 10.481], [0.004, 7.892, 11.869], [1.951, 0.013, 13.229], [1.977, 1.952, 14.585], [0.03, 1.969, 15.988], [0.009, 3.98, 11.819], [2.001, 3.941, 13.229], [1.952, 5.961, 14.616], [0.005, 5.942, 16.009], [3.953, 7.888, 11.875], [5.963, 7.903, 13.209], [5.936, 1.948, 14.589], [3.927, 1.96, 15.988], [3.948, 3.984, 11.827], [5.914, 3.97, 13.207], [5.963, 5.968, 14.623], [3.953, 5.952, 16.009], [0.022, 0.002, 17.411], [1.942, 7.897, 18.823], [1.864, 1.993, 20.061], [0.04, 1.993, 21.506], [0.132, 7.905, 22.795], [1.927, 7.874, 24.332], [1.868, 1.977, 25.619], [0.03, 2.006, 27.119], [0.042, 3.968, 17.434], [1.943, 3.97, 18.823], [1.957, 5.911, 20.181], [0.021, 5.916, 21.532], [0.026, 3.964, 22.894], [1.944, 3.99, 24.339], [1.948, 5.931, 25.758], [0.132, 5.928, 27.234], [3.937, 7.828, 17.537], [5.974, 7.876, 18.797], [6.052, 1.975, 20.086], [3.924, 1.989, 21.517], [3.81, 7.799, 22.929], [5.968, 0.067, 24.237], [6.062, 2.105, 25.71], [3.943, 1.998, 27.123], [3.922, 4.049, 17.562], [5.975, 3.992, 18.8], [5.958, 5.934, 20.209], [3.934, 5.906, 21.547], [3.942, 4.047, 23.025], [5.979, 3.905, 24.24], [5.939, 5.834, 25.867], [3.809, 5.924, 27.249], [0.022, 0.002, 28.494], [1.942, 7.897, 29.906], [1.864, 1.993, 31.144], [0.04, 1.993, 32.589], [0.042, 3.968, 28.517], [1.943, 3.97, 29.906], [1.957, 5.911, 31.264], [0.021, 5.916, 32.615], [3.937, 7.828, 28.621], [5.974, 7.876, 29.88], [6.052, 1.975, 31.17], [3.924, 1.989, 32.6], [3.922, 4.049, 28.645], [5.975, 3.992, 29.883], [5.958, 5.934, 31.292], [3.934, 5.906, 32.63]]}, "superlattice_after_relaxing": {"cell_A": [[7.914, 0.0, 0.0], [0.0, 7.914, 0.0], [0.0, 0.0, 33.342]], "symbols": ["Si", "Si", "Si", "Ge", "Ge", "Si", "Ge", "Ge", "Ge", "Ge", "Ge", "Si", "Ge", "Ge", "Ge", "Si", "Ge", "Si", "Ge", "Ge", "Ge", "Ge", "Ge", "Ge", "Si", "Ge", "Ge", "Ge", "Ge", "Ge", "Ge", "Si", "Si", "Si", "Si", "Ge", "Ge", "Ge", "Ge", "Si", "Ge", "Si", "Ge", "Ge", "Si", "Ge", "Ge", "Ge", "Si", "Si", "Si", "Si", "Si", "Si", "Si", "Si", "Si", "Si", "Si", "Si", "Si", "Si", "Si", "Si", "Si", "Si", "Si", "Sn", "Si", "Sn", "Si", "Sn", "Si", "Si", "Si", "Si", "Si", "Si", "Sn", "Si", "Si", "Si", "Si", "Si", "Si", "Si", "Si", "Si", "Si", "Si", "Si", "Sn", "Si", "Si", "Si", "Si"], "positions_A": [[-0.01, 7.924, 0.656], [1.929, 0.008, 2.057], [1.978, 1.957, 3.41], [0.031, 1.972, 4.83], [0.033, 7.899, 6.29], [1.981, 7.906, 7.696], [1.978, 1.95, 9.072], [0.008, 1.942, 10.515], [-0.01, 3.949, 0.599], [1.976, 3.958, 2.052], [1.914, 5.967, 3.466], [0.008, 5.948, 4.903], [0.006, 3.977, 6.252], [1.973, 3.971, 7.694], [1.979, 5.97, 9.124], [0.012, 5.973, 10.522], [3.961, 7.793, 0.76], [5.981, 7.891, 2.057], [5.93, 1.951, 3.425], [3.921, 1.964, 4.834], [3.922, 7.913, 6.294], [5.931, 7.909, 7.689], [5.937, 1.977, 9.098], [3.95, 1.995, 10.513], [3.96, 4.086, 0.706], [5.933, 3.992, 2.058], [5.996, 5.974, 3.493], [3.947, 5.956, 4.843], [3.95, 3.963, 6.257], [5.94, 3.967, 7.687], [5.935, 5.942, 9.151], [3.946, 5.924, 10.521], [0.008, 7.891, 11.918], [1.955, 0.013, 13.292], [1.98, 1.946, 14.662], [0.022, 1.966, 16.072], [0.016, 3.981, 11.871], [2.009, 3.938, 13.296], [1.966, 5.962, 14.689], [-0.011, 5.937, 16.046], [3.95, 7.89, 11.92], [5.961, 7.905, 13.253], [5.939, 1.946, 14.642], [3.94, 1.953, 16.071], [3.944, 3.982, 11.869], [5.909, 3.965, 13.25], [5.952, 5.966, 14.66], [3.972, 5.95, 16.107], [-0.001, -0.061, 17.423], [1.957, 7.874, 18.776], [1.855, 2.002, 19.98], [0.061, 1.996, 21.478], [0.142, 7.893, 22.754], [1.928, 7.868, 24.306], [1.866, 1.977, 25.592], [0.035, 2.009, 27.1], [-0.011, 4.004, 17.394], [1.96, 3.982, 18.709], [1.99, 5.892, 20.129], [0.028, 5.905, 21.469], [0.034, 3.967, 22.861], [1.944, 3.99, 24.315], [1.95, 5.927, 25.735], [0.141, 5.924, 27.219], [3.964, 7.915, 17.495], [5.965, 7.892, 18.801], [6.065, 1.974, 20.091], [3.906, 1.992, 21.472], [3.807, 7.803, 22.898], [5.973, 0.066, 24.206], [6.065, 2.107, 25.689], [3.938, 2.007, 27.105], [3.973, 3.945, 17.445], [5.96, 3.964, 18.782], [5.931, 5.924, 20.175], [3.934, 5.896, 21.533], [3.94, 4.037, 23.004], [5.984, 3.902, 24.212], [5.939, 5.829, 25.852], [3.801, 5.914, 27.236], [0.027, 0.006, 28.471], [1.943, 7.91, 29.892], [1.866, 1.961, 31.204], [-0.025, 1.939, 32.584], [0.057, 3.965, 28.514], [1.931, 3.964, 29.96], [1.945, 5.955, 31.282], [-0.004, 5.977, 32.633], [3.929, 7.828, 28.591], [5.968, 7.874, 29.836], [6.045, 1.97, 31.113], [3.98, 1.99, 32.614], [3.903, 4.049, 28.656], [5.98, 3.999, 29.858], [5.966, 5.946, 31.261], [3.956, 5.932, 32.596]]}, "run_times": ["r²SCAN+rVV10 relaxation of a strained layer in VASP, 2 runs (32 atoms): 1,511 to 1,585 s each on 16 vCPUs (AMD EPYC, Intel Xeon).", "r²SCAN and HSE06 levels of a strained layer in VASP, 2 runs (32 atoms): 1,026 to 3,224 s each on 16 vCPUs (AMD EPYC).", "r²SCAN levels of a strained layer, without and with spin–orbit coupling, in VASP, 2 runs (32 atoms): 593 to 714 s each on 16 vCPUs (AMD EPYC, Intel Xeon).", "r²SCAN relaxation of the superlattice in VASP (96 atoms): 1,698 s on 60 vCPUs (AMD EPYC)."]}